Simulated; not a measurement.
{"formula": "Sr3AlO4F", "space_group": "I4/mcm", "property": "surface energy and band edges", "of": {"face": "(1 0 1)", "termination": "half a plane of O2F, with Sr at 0.95 Å, O at 1.19 Å, SrAl at 1.42 Å, O at 1.66 Å, Sr at 1.90 Å, O2F at 2.87 Å and Sr at 3.84 Å beneath it as cut"}, "method": {"name": "r²SCAN on a slab, with HSE06 for the band edges that are marked so", "program": "dft", "known_error": "In our tests on ten faces, ionisation energies were on average 0.4 eV off in HSE06 and 0.8 in r²SCAN, and up to 1.1 and 1.7 too low (MgO), and seven faces' affinities 0.3 and 0.4 eV off on average, and up to 0.9 and 1.2; the surface energy is untested."}, "notes": ["The band edges are the crystal's own, and leave out the face's states in the gap.", "The cut leaves half of one plane on each side, and a face that ends in a whole plane can have very different values.", "The cut breaks 22.7 Sr–O (2.45 to 2.84 Å) and 6.8 Sr–F (2.51 to 2.79 Å) bonds per nm², for the two new faces together.", "The slab is bare and stoichiometric. A learned potential (PET-OMat) chose its cut and starting positions, from which r²SCAN relaxed it, with its middle held. A reconstruction may have been missed.", "The remaining notes are on the crystal's structure and ground state.", "The gap in r²SCAN is typically 20 to 30% too narrow, by our tests."], "values": {"surface_energy_J_per_m2": 0.91, "ionisation_energy_eV": 5.27, "electron_affinity_eV": 0.21, "ionisation_energy_hse06_eV": 5.98, "electron_affinity_hse06_eV": 0.06, "gap_at_face_eV": 3.44, "filled_surface_states_above_valence_top_eV": 0.27, "empty_surface_states_below_conduction_bottom_eV": 1.35, "tensile_surface_stress_averaged_over_directions_N_per_m": 0.8, "outer_atoms_move_out_from_slab_middle_A": {"O": -0.45, "F": -0.14}}, "structure": {"cell": {"a": 6.754, "c": 11.158}, "sites": [["Sr", "4a", 0, 0, 0.25], ["Sr", "8h", 0.1677, 0.6677, 0], ["Al", "4b", 0, 0.5, 0.25], ["O", "16l", 0.1426, 0.6426, 0.3517], ["F", "4c", 0, 0, 0]], "relaxed_in": "r²SCAN", "starting_structure": "a calculated one from the Materials Project", "slab": {"atoms": 108, "thickness_A": 17.3, "surface_cell": {"a": 7.34, "b": 12.05, "gamma": 95.4}}}, "ground_state": {"method": "r²SCAN", "program": "dft", "energy_above_hull_meV_per_atom": 0, "magnetic_order": "none"}, "run_times": {"this_property": ["The learned potential PET-OMat, first guess at the structure, which DFT may not use (18 atoms): 23 s on 4 vCPUs (Intel Xeon).", "The learned potential PET-OMat, screening and relaxations of candidate slabs, 3 runs (at most 128 atoms): from 1.8 min (1 face) to 6.5 min (12 faces) on 16 vCPUs, summing to 10 min.", "r²SCAN relaxation in a fixed cell, 10 runs (6 k-points, cell with vacuum): from 29 s (72 atoms, 5 steps) to 1.9 min (108 atoms, 6 steps) on 16 vCPUs, summing to 11 min.", "r²SCAN single point, 15 runs (cell with vacuum): from 17 s (54 atoms, 4 k-points) to 61 s (90 atoms, 9 k-points) on 16 vCPUs, summing to 8.4 min.", "r²SCAN single point, 3 runs: from 19 s (18 atoms, 48 k-points) to 31 s (36 atoms, 30 k-points) on 4 vCPUs (Intel Xeon), summing to 78 s.", "r²SCAN single point with band energies, 5 runs (cell with vacuum): from 91 s (90 atoms, 9 k-points, bands at 17 k-points) to 3.2 min (108 atoms, 6 k-points, bands at 17 k-points) on 16 vCPUs (Intel Xeon), summing to 11 min.", "r²SCAN single point with band energies (18 atoms, 3×3×3 k-mesh, bands at 1 k-point): 8 s on 4 vCPUs (Intel Xeon).", "HSE06 single point with band energies (18 atoms, 3×3×3 k-mesh, bands at 3 k-points): 20 s on 16 vCPUs (Intel Xeon).", "HSE06 single point, 5 runs (cell with vacuum): from 65 s (72 atoms, 2 k-points) to 2.1 min (72 atoms, 4 k-points) on 16 vCPUs (Intel Xeon), summing to 8.0 min.", "Together these used 13 vCPU-hours.", "These runs were for 5 cuts of its faces together."]}}